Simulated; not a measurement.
{"formula": "GdAlO3", "space_group": "Pnma", "property": "vacancy", "of": {"defect": "Gd vacancy", "charge": 0}, "method": {"name": "r²SCAN supercell, relaxed in a fixed cell", "program": "dft", "known_error": "In 25 pure metals the vacancy's energy was 0.3 eV from the measured one on average and up to 1.1 eV off, and five vacancies other than O's in compounds with a gap were 0.2 to 1.1 eV too low; no alloy or metallic compound was checked, and of magnetic compounds only two oxides, whose O vacancies were 0.3 and 0.9 eV too high."}, "notes": ["It is in an antiferromagnetic supercell of 80 atoms that repeats every 10.5 Å.", "In the compound the chemical potential of Gd is at most its element's, and wherever it is lower, the vacancy costs less by as much.", "Only the neutral defect was calculated, though in a crystal with a gap a charged one may cost less.", "The remaining notes are on the crystal's structure and ground state.", "The gap in r²SCAN is typically 20 to 30% too narrow, by our tests.", "r²SCAN can choose the wrong magnetic order, or give one to a crystal that really has none."], "caution": "Some of these results are doubtful; see the notes after them.", "structure": {"cell": {"a": 5.307, "b": 7.444, "c": 5.247}, "sites": [["Gd", "4c", 0.0396, 0.25, 0.4911], ["Al", "4a", 0, 0, 0], ["O", "4c", 0.4849, 0.25, 0.5742], ["O", "8d", 0.2147, 0.5395, 0.7152]], "relaxed_in": "r²SCAN", "starting_structure": "a measured one from the Crystallography Open Database"}, "values": {"formation_energy_with_its_atom_put_in_its_element_eV": 13.55, "the_same_with_no_atom_moved_eV": 14.71, "element_as": "ferromagnetic hcp Gd (space group P6_3/mmc)", "change_of_net_moment_muB": 10.0}, "ground_state": {"method": "r²SCAN", "program": "dft", "energy_above_hull_meV_per_atom": 0, "magnetic_order": "antiferromagnetic"}, "notes_on_the_results": {"notes": ["Relaxing moves the nearest atoms: 8 O by 0.13 Å outwards on average.", "The crystal's gap in r²SCAN is 4.82 eV, and the vacancy leaves 3.0 empty states in it, about 0.4 eV above the valence band.", "Many real oxides, nitrides and halides trap a hole on one or two anions beside a cation's vacancy, and a functional without exact exchange tends to spread it. So such a vacancy's empty levels may lie much deeper in the gap, and nothing here shows that it is a shallow acceptor.", "A learned potential (PET-OMat) gave DFT its first guess, and found no other low minimum by pushing the atoms around this vacancy. Four further starting structures for DFT had a new bond between two of the vacancy's anions. Those gave no clearly lower form. Also relaxed: the same site from a starting structure with bonded anions, 0.66 eV higher (its largest move is O's 1.10 Å and its shortest new contact is O–O at 1.51 Å); the same site from a starting structure with bonded anions, 0.81 eV higher (its largest move is O's 1.11 Å and its shortest new contact is O–O at 1.51 Å); the same site from a starting structure with bonded anions, 0.96 eV higher (its largest move is O's 1.18 Å and its shortest new contact is O–O at 1.51 Å); the same site from a starting structure with bonded anions, 1.09 eV higher."]}, "run_times": {"this_property": ["The learned potential PET-OMat, relaxations of a supercell with a vacancy (79 atoms, 1 defect position): 48 s on 16 vCPUs (AMD EPYC).", "r²SCAN relaxation in a fixed cell, 6 runs (8 k-points, spin-polarised): from 54 s (80 atoms, 5 steps) to 4.2 min (79 atoms, 17 steps) on 16 vCPUs (AMD EPYC), summing to 16 min.", "r²SCAN single point, 2 runs (20 atoms, spin-polarised): 16 s (32 k-points) and 35 s (108 k-points) on 4 vCPUs (AMD EPYC).", "r²SCAN single point, 4 runs (79 atoms, spin-polarised): from 38 s (8 k-points) to 84 s (3×3×3 k-mesh) on 16 vCPUs (AMD EPYC), summing to 3.6 min.", "Together these used 5.6 vCPU-hours.", "Its runs, timed or not, include those on the perfect crystal, but not any shared ones behind its element's energy."]}}